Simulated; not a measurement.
{"material": "amorphous Si₅₆Al₂₄B₂₀ oxynitride with 49% N", "family": "silicate glasses and oxynitrides", "design": {"base": "Si", "second": "Al", "second_percent": 24, "third": "B", "third_percent": 20, "fourth": null, "fourth_percent": 0, "nitrogen": 49}, "nominal_atomic_percent": {"Al": 9.88, "B": 8.23, "N": 28.83, "O": 30.01, "Si": 23.05}, "method": "One cell of this glass, which learned potentials quenched from the melt and DFT then relaxed. One cell's values scatter about the glass's. Springs kept the hot anions from pairing. So fast a quench leaves more disorder than a real glass has, and the composition may really crystallise or unmix. VASP then calculated the cells in r²SCAN+rVV10 at one k-point, without spin. A learned potential proposes how the ions follow a strain or a field, and directions in which it slides are pinned. That can leave one cell's modulus a fifth too high. The moduli are Voigt's averages, an upper bound. Neighbours are counted within 1.32 times the cation's usual distance to its three nearest anions, and their means are over the cations. The mean bond length averages each kind of bond's median. The formation energy is from the elements' crystals and molecules, with no correction. The electrons' responses are plain r²SCAN's. The spectrum is of independent electrons on a finer mesh, with the empty bands raised by HSE06's shift. Tauc's line is fitted where α is 30,000 to 200,000 per cm, and no gap is given where it ends well below the cells' lowest transitions. The index is at 633 nm, from ε∞ in a finite field, with that spectrum's dispersion.", "check_against_measurements": {"summary": "Against measurements on dense films and bulk glasses of oxides and oxynitrides, this method's mean error, and its root-mean-square error in a change, were: density 1% low and 5% (45 cases); Young's modulus 18% low and 21% (29 cases); index 1% high and 3% (34 cases); dielectric constant κ 3% low and 37% (76 cases); Tauc gap 13% low and 23% (31 cases, and 1 with no value). Over amorphous materials of all sorts, they were 1% high and 2% for 50 bond lengths, and 1% high and 13% for 53 coordination numbers. No formation energy or thermal conductivity was compared.", "properties": {"density": {"bar": "met", "least_change_taken_as_resolved": "12%"}, "Young's modulus": {"bar": "missed, with an error in a change of 21% (23% among films), against a bar of 11% and 64% for predicting no change", "least_change_taken_as_resolved": "26%"}, "refractive index": {"bar": "missed, with an error in a change of 4.1% among films, against a bar of 3.5% and 19% for predicting no change", "least_change_taken_as_resolved": "7%"}, "dielectric constant κ": {"bar": "missed, with an error in a change of 37% (45% among films), against a bar of 15% and 90% for predicting no change", "least_change_taken_as_resolved": "45%"}, "Tauc gap": {"bar": "missed, with an error in a change of 23%, against a bar of 9% and 39% for predicting no change", "least_change_taken_as_resolved": "26%"}, "mean bond length": {"bar": "missed, with an error in a change of 2.7% among films, against a bar of 2% and 22% for predicting no change", "least_change_taken_as_resolved": "4%"}, "mean coordination number": {"bar": "missed, with an error in a change of 13% (15% among films), against a bar of 10% and 69% for predicting no change", "least_change_taken_as_resolved": "17%"}}}, "caution": "Some of these results are doubtful; see the notes after them.", "atoms_in_the_cell": {"Al": 10, "B": 8, "N": 28, "O": 29, "Si": 22}, "density_g_per_cm3": 2.719, "youngs_modulus_gpa": 156.699, "mean_coordination": 3.85, "mean_bond_length_angstrom": 1.702, "formation_energy_ev_per_atom": -1.96, "bulk_modulus_gpa": 109.809, "shear_modulus_gpa": 62.075, "failures": [], "structure_from_the_learned_potential": {"cubic_cell_side_angstrom": 10.384, "positions_angstrom": {"Al": [[3.566, 8.024, 1.082], [9.486, 10.006, 10.13], [9.626, 5.295, 9.058], [4.637, 7.365, 3.754], [0.969, 1.338, 1.529], [2.644, 1.165, 3.429], [1.927, 5.842, 0.899], [0.704, 8.668, 2.641], [1.813, 4.761, 6.882], [1.304, 1.614, 8.856]], "B": [[1.865, 9.587, 10.032], [5.399, 1.991, 2.978], [5.88, 4.325, 3.317], [8.58, 7.538, 8.544], [7.415, 4.929, 0.263], [2.026, 6.594, 3.328], [3.175, 6.723, 5.703], [9.96, 6.351, 4.024]], "N": [[5.316, 5.395, 8.419], [0.462, 6.056, 10.155], [10.017, 7.783, 4.023], [0.889, 0.325, 10.145], [8.204, 9.589, 3.252], [5.021, 3.388, 2.612], [5.911, 5.828, 3.378], [4.499, 1.284, 3.815], [5.426, 9.845, 6.125], [8.58, 4.392, 10.33], [10.079, 2.541, 8.838], [8.196, 6.283, 8.309], [3.112, 9.634, 0.324], [1.569, 8.338, 9.337], [6.26, 5.533, 0.606], [7.475, 2.053, 9.95], [1.996, 7.365, 2.096], [4.091, 3.861, 10.331], [9.344, 8.51, 9.004], [6.632, 1.42, 2.378], [1.18, 2.447, 3.542], [5.078, 7.808, 1.952], [2.916, 1.82, 1.528], [2.342, 6.52, 6.886], [2.998, 6.59, 4.298], [7.842, 10.034, 0.582], [2.409, 4.491, 2.142], [9.999, 8.646, 1.11]], "O": [[8.961, 5.49, 4.332], [7.136, 1.053, 4.994], [0.234, 0.351, 5.109], [2.777, 0.322, 5.185], [6.93, 3.967, 4.106], [0.786, 5.696, 3.561], [5.261, 0.828, 0.205], [9.89, 2.697, 5.872], [8.272, 9.326, 5.96], [3.731, 8.638, 7.884], [7.361, 7.368, 4.626], [1.997, 4.193, 5.24], [1.377, 10.343, 2.674], [10.37, 4.66, 7.474], [7.911, 3.285, 7.574], [7.28, 0.755, 7.634], [6.794, 5.472, 6.151], [3.546, 6.404, 0.121], [6.317, 7.778, 7.603], [4.51, 7.243, 5.837], [1.401, 8.92, 6.675], [9.075, 1.762, 3.523], [7.77, 7.326, 1.738], [2.71, 3.658, 7.93], [3.136, 1.638, 9.31], [5.334, 2.527, 8.158], [1.481, 1.107, 7.262], [4.127, 9.019, 3.963], [9.868, 2.154, 1.066]], "Si": [[9.534, 3.197, 7.343], [5.004, 8.392, 6.924], [1.638, 4.119, 3.672], [1.452, 0.03, 6.125], [9.04, 2.732, 10.212], [2.222, 7.999, 7.761], [0.155, 7.71, 10.081], [6.793, 0.968, 0.727], [7.061, 0.008, 6.218], [4.803, 5.398, 9.962], [4.41, 10.309, 4.81], [8.328, 8.855, 1.706], [3.633, 3.444, 1.567], [10.289, 1.85, 4.548], [6.916, 2.191, 8.324], [3.672, 0.817, 0.329], [6.268, 6.699, 1.901], [3.936, 3.082, 8.805], [8.514, 8.492, 4.55], [6.571, 6.104, 7.615], [7.285, 5.636, 4.603], [7.751, 0.849, 3.509]]}}, "structure_relaxed_by_dft": {"cubic_cell_side_angstrom": 10.378, "positions_angstrom": {"Al": [[3.557, 8.019, 1.084], [9.474, 9.994, 10.103], [9.617, 5.286, 9.045], [4.645, 7.365, 3.763], [0.97, 1.326, 1.515], [2.643, 1.168, 3.429], [1.92, 5.838, 0.891], [0.702, 8.663, 2.642], [1.801, 4.753, 6.873], [1.294, 1.616, 8.848]], "B": [[1.861, 9.583, 10.015], [5.393, 1.998, 2.988], [5.876, 4.319, 3.309], [8.531, 7.549, 8.519], [7.406, 4.936, 0.26], [2.037, 6.586, 3.323], [3.183, 6.711, 5.699], [9.96, 6.341, 4.028]], "N": [[5.305, 5.384, 8.408], [0.461, 6.048, 10.138], [10.024, 7.773, 4.03], [0.876, 0.32, 10.133], [8.206, 9.582, 3.257], [5.017, 3.393, 2.598], [5.92, 5.828, 3.382], [4.489, 1.316, 3.841], [5.43, 9.852, 6.141], [8.582, 4.407, 10.347], [10.069, 2.559, 8.837], [8.185, 6.27, 8.319], [3.108, 9.624, 0.312], [1.562, 8.328, 9.326], [6.246, 5.533, 0.603], [7.459, 2.074, 9.95], [1.993, 7.359, 2.093], [4.073, 3.864, 10.314], [9.321, 8.498, 8.991], [6.616, 1.413, 2.383], [1.18, 2.444, 3.539], [5.07, 7.803, 1.951], [2.915, 1.816, 1.53], [2.354, 6.504, 6.886], [3.008, 6.581, 4.293], [7.844, 10.04, 0.585], [2.406, 4.493, 2.139], [9.994, 8.632, 1.107]], "O": [[8.964, 5.474, 4.336], [7.135, 1.053, 4.995], [0.226, 0.342, 5.1], [2.768, 0.308, 5.174], [6.929, 3.953, 4.098], [0.788, 5.682, 3.553], [5.258, 0.833, 0.203], [9.882, 2.689, 5.866], [8.275, 9.32, 5.971], [3.734, 8.637, 7.883], [7.373, 7.362, 4.631], [2.001, 4.193, 5.234], [1.373, 10.336, 2.671], [10.36, 4.667, 7.451], [7.902, 3.291, 7.567], [7.292, 0.758, 7.639], [6.804, 5.463, 6.152], [3.539, 6.404, 0.12], [6.325, 7.776, 7.616], [4.522, 7.249, 5.833], [1.409, 8.898, 6.66], [9.069, 1.762, 3.512], [7.766, 7.326, 1.739], [2.686, 3.645, 7.922], [3.125, 1.637, 9.308], [5.322, 2.515, 8.146], [1.469, 1.09, 7.262], [4.17, 9.027, 3.961], [9.874, 2.167, 1.07]], "Si": [[9.526, 3.197, 7.332], [5.011, 8.395, 6.926], [1.638, 4.111, 3.669], [1.446, 0.018, 6.118], [9.029, 2.747, 10.218], [2.227, 7.984, 7.762], [0.143, 7.699, 10.069], [6.789, 0.977, 0.73], [7.063, 0.013, 6.223], [4.795, 5.397, 9.953], [4.419, 10.321, 4.817], [8.33, 8.854, 1.704], [3.629, 3.441, 1.561], [10.283, 1.846, 4.538], [6.909, 2.195, 8.322], [3.67, 0.812, 0.329], [6.264, 6.699, 1.899], [3.924, 3.077, 8.792], [8.521, 8.488, 4.555], [6.575, 6.091, 7.616], [7.288, 5.624, 4.603], [7.746, 0.85, 3.505]]}}, "notes_on_the_results": {"known_limit": "Over the 6 cells of amorphous Si₅₆Al₂₄B₂₀ oxynitride with 49% N, 9 of the 49 B atoms have only two neighbours. The learned potential's fast quench often leaves such atoms, so boron's coordination here, and the properties that depend on it, needn't be a real glass's."}, "run_times": ["melt and quench on the learned potential PET-MAD-S 1.6, 6 runs (97 to 102 atoms): 2,800 to 5,956 s each on 4 vCPUs (AMD EPYC, Intel Xeon).", "r²SCAN+rVV10 relaxation in VASP, 6 runs (97 to 102 atoms): 196 to 438 s each on 16 vCPUs (AMD EPYC, Intel Xeon).", "r²SCAN response to a field in VASP, 4 runs (97 to 102 atoms): 472 to 1,230 s each on 16 vCPUs (AMD EPYC, Intel Xeon).", "r²SCAN+rVV10 force constants in VASP, 4 runs (97 to 102 atoms): 424 to 657 s each on 16 vCPUs (AMD EPYC).", "r²SCAN+rVV10 elastic constants in VASP, 6 runs (97 to 102 atoms): 547 to 957 s each on 16 vCPUs (AMD EPYC, Intel Xeon).", "HSE06 levels in VASP, 4 runs (97 to 102 atoms): 112 to 125 s each on 16 vCPUs (AMD EPYC).", "r²SCAN optical spectrum in VASP, 4 runs (97 to 102 atoms): 329 to 767 s each on 16 vCPUs (AMD EPYC, Intel Xeon)."]}